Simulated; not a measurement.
{"formula": "K3NpS4", "space_group": "P2/c", "property": "effective masses", "method": {"name": "r²SCAN+rVV10 without spin–orbit coupling or phonons, as the bare bands' conductivity masses, averaged over each edge's carriers at 300 K", "program": "The DFT code and BoltzTraP2 26.3.1"}, "notes": ["A carrier's mass is the harmonic mean over directions.", "The distance to the next band is the least at one k-point, among the states within 0.1 eV of the edge.", "The moments are held in their order, which a real crystal may have lost at 300 K. Another order, even of nearly the same energy, can halve or double a heavy mass.", "Values are capped at 50 mₑ. A heavier mass is only rough, and the interpolation's noise can make it far too light.", "In reality an actinide's 5f bands are much changed by spin–orbit coupling and by correlation, which are left out, so the figures for any edge that is made of them are only a rough guide.", "The remaining notes are on the crystal's structure and ground state.", "A partly filled 5f shell has several states in r²SCAN, and a calculation can end in one that is up to 0.1 eV per atom above the lowest, with another gap and another ranking of the magnetic orders.", "The ground state's moments on neptunium are the spins alone, without the orbital moments that spin–orbit coupling brings. The real moments on neptunium, and their order, may be quite different, or they may vanish.", "r²SCAN puts the filled 5f levels of neptunium too high and the empty ones too low, so the real gap may be much wider than r²SCAN's.", "r²SCAN+rVV10 can choose the wrong magnetic order, or give one to a crystal that really has none."], "caution": "Some of these results are doubtful; see the notes after them.", "values": {"electron_mass_mₑ": 5.0, "electron_masses_by_direction_mₑ": {"along c": 2.0, "along b": 11, "normal to the bc plane": "over 50"}, "electron_density_of_states_mass_mₑ": 4.2, "effective_density_of_conduction_states_at_300_K_per_cm3": 2.2e+20, "distance_to_the_next_conduction_band_of_its_spin_eV": 0.11, "hole_mass_mₑ": 8.1, "hole_masses_by_direction_mₑ": {"along c": 2.9, "along b": 44, "normal to the bc plane": "over 50"}, "hole_density_of_states_mass_mₑ": 9.4, "effective_density_of_valence_states_at_300_K_per_cm3": 7.2e+20, "distance_to_the_next_valence_band_of_its_spin_eV": 0.03}, "structure": {"cell": {"a": 7.688, "b": 8.676, "c": 7.122, "beta": 109.63}, "sites": [["K", "2e", 0, 0.1151, 0.25], ["K", "2e", 0, 0.6136, 0.25], ["K", "2f", 0.5, 0.3857, 0.25], ["Np", "2f", 0.5, 0.8795, 0.25], ["S", "4g", 0.2799, 0.3258, 0.5431], ["S", "4g", 0.3076, 0.1009, 1]], "relaxed_in": "r²SCAN+rVV10", "starting_structure": "a calculated one from the Alexandria database"}, "ground_state": {"method": "r²SCAN+rVV10", "program": "dft", "energy_above_hull_meV_per_atom": 44, "magnetic_order": "antiferromagnetic", "kind_of_order_is_decided_in_this_method": false}, "notes_on_the_results": {"notes": ["Electrons: 1.98 mₑ along c, 11.0 along b and 5300 normal to the bc plane, with a harmonic mean of 5.03. Their density-of-states mass, with all bands and valleys, is 4.19 mₑ. At the edge's own wavevector, the next band of its spin lies 0.24 eV higher. Among the states within 0.1 eV of the edge, that vertical distance falls to about 0.11 eV.", "Holes: 2.88 mₑ along c, 44.5 along b and over 490 normal to the bc plane, with a harmonic mean of 8.06. Their density-of-states mass, with all bands and valleys, is 9.38 mₑ. At the edge's own wavevector, the next band of its spin lies 0.27 eV lower. Among the states within 0.1 eV of the edge, that vertical distance falls to about 0.03 eV.", "The gap of these bands, 0.66 eV, is well under HSE06's, 1.14, so their edges may be other states than the real ones, or have other shapes.", "The magnetic cell is twice as large as the crystal's primitive cell. That folds the bands, so the next band can be the same one, brought from another wavevector.", "The remaining notes are on the crystal's structure and ground state.", "The magnetic order is undecided, since the lowest states are too close to rank with confidence.", "The ground state's band edges weren't searched for again with spin–orbit coupling, so its gap with that may be too wide."], "on_the_method": {"known_error": "We have no test on magnets or on bands as narrow as its electrons' and holes', whose masses depend strongly on the functional, and whose real carriers often hop as small polarons."}}, "run_times": {"this_property": ["r²SCAN+rVV10 single point with band energies, 6 runs (32 atoms, 60 k-points, spin-polarised): from 80 s (bands at 24 k-points) to 12 min (bands at 320 k-points) on 16 vCPUs, summing to 36 min.", "BoltzTraP2, band interpolation and Boltzmann transport (32 atoms, 16 bands, 354 irreducible k-points): 4 s on 4 vCPUs (Intel Xeon).", "Together these used 9.7 vCPU-hours."]}}